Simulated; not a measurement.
{"material": "NbB on GaP(001)", "family": "metallic compounds on III–V and II–VI semiconductors", "design": {"semiconductor": "GaP", "face": "(001)", "contact": "NbB"}, "name": "NbB on GaP(001)", "semiconductor": "GaP", "semiconductor_face": "(001)", "contact": "NbB", "contact_structure": "relaxed from COD 1511254", "contact_space_group": "Cmcm", "spin": "none, so any magnetic order is left out", "terminating_element": null, "segregated_element": null, "method": "Periodic cells of alternating semiconductor and contact, each with two interfaces and its own orientation of the contact, which takes the strain. The learned potential PET-MAD chose each cell's endings and arrangement. Our DFT code then relaxed all but the semiconductor's middle in r²SCAN (PAW, 480 eV). A barrier joins r²SCAN's Fermi level to the bulk's HSE06 band edges through the electrostatic potential in that middle, with spin–orbit coupling in the valence edge. It and the interface energy are means of the cell's two interfaces. The interface energy is against the bulk semiconductor and the strained contact, whose strain energy is the learned potential's, at the chemical potentials given, which are in the middle of any range that is left free, and against the pure element for any added atoms. That with no reservoir has each cell at the potentials that favour it least, of those that the two crystals allow. A relaxation has settled once its forces are under 0.12 eV/Å and the next step promises under 0.03 eV, or once they are under 0.35 eV/Å and two steps have gained under 0.03 eV.", "check_against_measurements": {"summary": "This method failed its comparison with measurements on such contacts. Against 47 published barriers of cleanly laid contacts on III–V crystals, nearly all pure metals and two on an antimony-covered face, it was 0.30 eV off (root mean square), and 0.19 eV too low on average. The difference between two contacts on one crystal was 0.22 eV off, which is worse than the 0.17 eV of predicting none, though the difference between two semiconductors under one metal did beat that. These compounds, the ordered alloys and interface energies are unchecked. So these values are this method's, and aren't known to be a real contact's.", "properties": {}}, "notes": ["every interface is clean and at 0 K; the search lets the outer 3 to 4 Å of each crystal mix, which for a reactive metal can take up most or all of the contact, as that may be only 11 Å thick", "the search is short and can miss the lowest arrangement, and the barriers have no image lowering or band bending", "the k-mesh is shifted to leave out the zone's centre, so states at a band's very edge aren't sampled; a negative barrier means that the Fermi level lies in the band, and its size is rough", "VASP supplied the band edges' small steps from the k-mesh to the true extrema, and the spin–orbit shift"], "caution": "Some of these results are doubtful; see the notes after them.", "electron_barrier_eV": 1.25, "hole_barrier_eV": 0.98, "hse06_band_gap_eV": 2.23, "interface_energy_J_per_m2": 1.57, "interface_energy_with_no_reservoir_J_per_m2": 2.86, "values_are": "means over the cells", "cells_without_a_result": 0, "barrier_standard_error_eV": 0.09, "barrier_standard_error_is": "from these cells' scatter", "chemical_potentials_against_the_elements_eV": {"Ga": -0.53, "P": -0.53, "Nb": -0.85, "B": -0.85}, "cells": [{"contact_face": "(110)", "contact_strains_percent": [4.3, -3.7], "area_angstrom2": 74.3, "formula": "B40Ga39Nb51P47", "electron_barrier_eV": 1.42, "hole_barrier_eV": 0.82, "interface_energy_J_per_m2": 1.41, "rough_electron_barriers_at_the_semiconductors_upper_and_lower_faces_from_the_field_in_its_middle_eV": [1.3, 1.54], "k_mesh": [6, 2, 1], "largest_force_eV_per_angstrom": 0.072, "relaxation_settled": true, "thickest_mixed_layer_angstrom": 1.0, "contact_atoms": 91, "contact_atoms_over_3.6_angstrom_from_the_semiconductors": 60, "structure_from_the_learned_potential": {"lattice_angstrom": [[3.854, 3.854, 0.0], [-11.561, 7.707, 0.0], [1.821, -0.793, 37.883]], "species": ["Nb", "Nb", "Nb", "Nb", "Nb", "B", "B", "B", "B", "B", "B", "B", "B", "B", "B", "Nb", "Nb", "Nb", "Nb", "Nb", "Nb", "Nb", "Nb", "Nb", "Nb", "P", "P", "P", "P", "P", "Nb", "Ga", "Ga", "Ga", "Ga", "P", "P", "P", "P", "P", "Ga", "Ga", "Ga", "Ga", "Ga", "P", "P", "P", "P", "P", "Ga", "Ga", "Ga", "Ga", "Ga", "P", "P", "P", "P", "P", "Ga", "Ga", "Ga", "Ga", "Ga", "P", "P", "P", "P", "P", "Ga", "Ga", "Ga", "Ga", "Ga", "P", "P", "P", "P", "P", "Ga", "Ga", "Ga", "Ga", "Ga", "P", "P", "P", "P", "P", "Ga", "Ga", "Ga", "Ga", "Ga", "P", "P", "P", "P", "P", "Ga", "Ga", "Ga", "Ga", "Ga", "P", "P", "P", "P", "P", "P", "P", "Nb", "Nb", "Nb", "Nb", "Nb", "Nb", "Nb", "Nb", "Nb", "Nb", "B", "B", "B", "B", "B", "B", "B", "B", "B", "B", "Nb", "Nb", "Nb", "Nb", "Nb", "Nb", "Nb", "Nb", "Nb", "Nb", "B", "B", "B", "B", "B", "B", "B", "B", "B", "B", "Nb", "Nb", "Nb", "Nb", "Nb", "Nb", "Nb", "Nb", "Nb", "Nb", "B", "B", "B", "B", "B", "B", "B", "B", "B", "B", "Nb", "Nb", "Nb", "Nb", "Nb"], "cartesian_positions_angstrom": [[1.732, 3.365, -14.482], [-1.324, 4.151, -14.481], [-6.749, 10.28, -14.461], [-7.519, 5.67, -14.429], [-4.41, 4.913, -14.437], [-1.704, 1.764, -13.603], [-0.924, 6.387, -13.577], [-7.142, 7.862, -13.52], [-10.223, 8.642, -13.534], [-4.045, 7.123, -13.498], [0.447, 5.069, -13.236], [-0.325, 0.373, -13.222], [-2.632, 5.813, -13.15], [-8.828, 7.308, -13.132], [-5.717, 6.543, -13.111], [-2.961, 3.416, -12.42], [-8.481, 9.563, -12.372], [-6.099, 4.174, -12.338], [-5.4, 8.77, -12.266], [0.07, 2.606, -12.251], [1.965, 4.568, -11.533], [-1.069, 5.346, -11.442], [-10.457, 7.52, -11.418], [-7.279, 6.787, -11.379], [-4.143, 6.055, -11.261], [-4.439, 3.712, -10.467], [-3.832, 8.402, -10.32], [-7.246, 9.055, -10.266], [-0.177, 1.316, -9.924], [0.245, 3.927, -9.904], [2.001, 2.164, -9.522], [-2.389, 5.866, -9.015], [-5.649, 5.846, -8.976], [-5.51, 9.599, -8.725], [-2.125, 1.82, -8.617], [-9.531, 7.871, -7.678], [-2.02, 3.911, -7.537], [-5.833, 3.888, -7.535], [1.957, 3.683, -7.415], [-5.747, 7.681, -7.411], [-7.615, 11.56, -6.172], [-3.819, 7.714, -6.099], [-7.718, 7.731, -6.141], [-0.042, 3.838, -6.136], [-3.914, 3.846, -6.142], [0.0, 1.927, -4.769], [-7.708, 5.781, -4.769], [-7.708, 9.634, -4.769], [0.0, 5.781, -4.769], [-3.854, 5.781, -4.769], [-5.781, 9.634, -3.406], [-1.927, 5.781, -3.406], [-5.781, 5.781, -3.406], [1.927, 1.927, -3.406], [-1.927, 1.927, -3.406], [-9.634, 7.708, -2.044], [-1.927, 7.708, -2.044], [-5.781, 7.708, -2.044], [1.927, 3.854, -2.044], [-1.927, 3.854, -2.044], [-3.854, 7.708, -0.681], [0.0, 3.854, -0.681], [-3.854, 3.854, -0.681], [-7.708, 7.708, -0.681], [3.854, 3.854, -0.681], [-7.708, 5.781, 0.681], [0.0, 5.781, 0.681], [-3.854, 5.781, 0.681], [-7.708, 9.634, 0.681], [0.0, 1.927, 0.681], [-1.927, 5.781, 2.044], [-9.634, 9.634, 2.044], [-1.927, 1.927, 2.044], [-5.781, 5.781, 2.044], [-5.781, 9.634, 2.044], [-1.927, 7.708, 3.406], [1.927, 3.854, 3.406], [-1.927, 3.854, 3.406], [-5.781, 7.708, 3.406], [-9.634, 7.708, 3.406], [0.0, 3.854, 4.769], [-7.708, 7.708, 4.769], [3.854, 3.854, 4.769], [-3.854, 3.854, 4.769], [-3.854, 7.708, 4.769], [-0.067, 5.793, 6.128], [-7.68, 9.628, 6.136], [-0.014, 1.929, 6.123], [-3.86, 5.78, 6.138], [-7.65, 5.768, 6.141], [-1.98, 2.003, 7.432], [-9.63, 9.626, 7.462], [-5.721, 9.583, 7.473], [-1.98, 5.836, 7.555], [-5.736, 5.717, 7.565], [1.834, 3.92, 8.725], [-9.538, 7.655, 8.808], [-2.081, 3.887, 8.878], [-5.612, 7.669, 8.892], [-1.917, 7.694, 9.03], [-0.035, 0.043, 9.941], [-0.115, 3.883, 10.098], [-7.537, 7.66, 10.154], [-3.873, 3.738, 10.526], [-3.803, 7.736, 10.525], [0.114, 1.943, 11.284], [-7.929, 9.652, 11.315], [-3.96, 5.693, 12.17], [-7.154, 6.407, 12.215], [-0.778, 4.95, 12.243], [-10.178, 7.157, 12.382], [2.123, 4.206, 12.408], [1.815, 1.828, 13.15], [-3.595, 7.973, 13.231], [-4.327, 3.386, 13.233], [-1.245, 2.608, 13.294], [-6.7, 8.712, 13.315], [-5.53, 6.041, 14.146], [-2.439, 5.286, 14.162], [-8.624, 6.765, 14.236], [0.622, 4.517, 14.294], [3.701, 3.73, 14.314], [-2.064, 7.512, 14.996], [-5.135, 8.251, 15.026], [-2.851, 2.906, 15.033], [-8.233, 9.019, 15.047], [0.246, 2.122, 15.046], [-3.754, 6.938, 15.401], [-0.684, 6.211, 15.413], [-9.91, 8.494, 15.426], [-6.835, 7.686, 15.442], [-1.444, 1.586, 15.454], [-4.142, 4.547, 16.321], [-7.22, 5.295, 16.327], [-1.066, 3.78, 16.35], [2.023, 2.988, 16.359], [-6.453, 9.904, 16.356], [0.83, 5.682, 17.247], [0.068, 1.043, 17.246], [-2.248, 6.438, 17.224], [-5.324, 7.19, 17.231], [-8.412, 7.961, 17.246], [0.448, 3.273, 18.16], [-8.023, 10.19, 18.163], [-2.638, 4.049, 18.158], [-5.712, 4.801, 18.154], [-4.936, 9.412, 18.158], [1.847, 1.916, 18.528], [-6.631, 8.842, 18.527], [-1.243, 2.703, 18.525], [-4.33, 3.476, 18.518], [-3.552, 8.084, 18.518], [-10.097, 7.227, 19.427], [-7.015, 6.454, 19.433], [2.233, 4.156, 19.424], [-0.855, 4.934, 19.43], [-3.936, 5.697, 19.434], [-2.815, 2.966, 20.331], [0.274, 2.191, 20.321], [-2.043, 7.579, 20.338], [-5.124, 8.339, 20.336], [-8.205, 9.113, 20.33], [0.658, 4.429, 21.228], [-7.812, 11.349, 21.226], [-2.427, 5.195, 21.248], [-5.505, 5.947, 21.254], [-8.588, 6.711, 21.24], [2.055, 3.079, 21.587], [-6.428, 10.004, 21.597], [-1.034, 3.86, 21.601], [-4.121, 4.62, 21.616], [-7.199, 5.373, 21.612], [-9.885, 8.386, 22.507], [-6.818, 7.59, 22.528], [-1.406, 1.463, 22.487], [-0.647, 6.079, 22.53], [-3.735, 6.834, 22.553]]}, "structure_relaxed_in_r2scan": {"lattice_angstrom": [[3.854, 3.854, 0.0], [-11.561, 7.707, 0.0], [1.83, -0.804, 37.914]], "species": ["Nb", "Nb", "Nb", "Nb", "Nb", "B", "B", "B", "B", "B", "B", "B", "B", "B", "B", "Nb", "Nb", "Nb", "Nb", "Nb", "Nb", "Nb", "Nb", "Nb", "Nb", "P", "P", "P", "P", "P", "Nb", "Ga", "Ga", "Ga", "Ga", "P", "P", "P", "P", "P", "Ga", "Ga", "Ga", "Ga", "Ga", "P", "P", "P", "P", "P", "Ga", "Ga", "Ga", "Ga", "Ga", "P", "P", "P", "P", "P", "Ga", "Ga", "Ga", "Ga", "Ga", "P", "P", "P", "P", "P", "Ga", "Ga", "Ga", "Ga", "Ga", "P", "P", "P", "P", "P", "Ga", "Ga", "Ga", "Ga", "Ga", "P", "P", "P", "P", "P", "Ga", "Ga", "Ga", "Ga", "Ga", "P", "P", "P", "P", "P", "Ga", "Ga", "Ga", "Ga", "Ga", "P", "P", "P", "P", "P", "P", "P", "Nb", "Nb", "Nb", "Nb", "Nb", "Nb", "Nb", "Nb", "Nb", "Nb", "B", "B", "B", "B", "B", "B", "B", "B", "B", "B", "Nb", "Nb", "Nb", "Nb", "Nb", "Nb", "Nb", "Nb", "Nb", "Nb", "B", "B", "B", "B", "B", "B", "B", "B", "B", "B", "Nb", "Nb", "Nb", "Nb", "Nb", "Nb", "Nb", "Nb", "Nb", "Nb", "B", "B", "B", "B", "B", "B", "B", "B", "B", "B", "Nb", "Nb", "Nb", "Nb", "Nb"], "cartesian_positions_angstrom": [[1.733, 3.37, -14.504], [-1.336, 4.162, -14.505], [-6.74, 10.285, -14.485], [-7.508, 5.675, -14.45], [-4.419, 4.922, -14.451], [-1.71, 1.755, -13.631], [-0.937, 6.378, -13.607], [-7.152, 7.866, -13.551], [-10.219, 8.639, -13.559], [-4.049, 7.128, -13.524], [0.443, 5.073, -13.267], [-0.322, 0.376, -13.255], [-2.638, 5.816, -13.164], [-8.82, 7.31, -13.156], [-5.711, 6.545, -13.123], [-2.97, 3.418, -12.44], [-8.471, 9.578, -12.392], [-6.106, 4.174, -12.343], [-5.393, 8.764, -12.308], [0.072, 2.603, -12.245], [1.95, 4.566, -11.549], [-1.092, 5.352, -11.451], [-10.459, 7.527, -11.443], [-7.267, 6.809, -11.367], [-4.15, 6.07, -11.251], [-4.414, 3.707, -10.489], [-3.844, 8.421, -10.344], [-7.273, 9.058, -10.269], [-0.204, 1.303, -9.943], [0.23, 3.895, -9.931], [1.966, 2.154, -9.531], [-2.338, 5.869, -9.004], [-5.619, 5.864, -8.947], [-5.537, 9.622, -8.714], [-2.079, 1.825, -8.599], [-9.531, 7.877, -7.659], [-2.005, 3.92, -7.532], [-5.822, 3.898, -7.534], [1.941, 3.687, -7.407], [-5.753, 7.698, -7.403], [-7.614, 11.554, -6.168], [-3.819, 7.717, -6.098], [-7.73, 7.724, -6.134], [-0.043, 3.837, -6.126], [-3.9, 3.847, -6.137], [0.0, 1.927, -4.769], [-7.708, 5.781, -4.769], [-7.708, 9.634, -4.769], [0.0, 5.781, -4.769], [-3.854, 5.781, -4.769], [-5.781, 9.634, -3.406], [-1.927, 5.781, -3.406], [-5.781, 5.781, -3.406], [1.927, 1.927, -3.406], [-1.927, 1.927, -3.406], [-9.634, 7.708, -2.044], [-1.927, 7.708, -2.044], [-5.781, 7.708, -2.044], [1.927, 3.854, -2.044], [-1.927, 3.854, -2.044], [-3.854, 7.708, -0.681], [0.0, 3.854, -0.681], [-3.854, 3.854, -0.681], [-7.708, 7.708, -0.681], [3.854, 3.854, -0.681], [-7.708, 5.781, 0.681], [0.0, 5.781, 0.681], [-3.854, 5.781, 0.681], [-7.708, 9.634, 0.681], [0.0, 1.927, 0.681], [-1.927, 5.781, 2.044], [-9.634, 9.634, 2.044], [-1.927, 1.927, 2.044], [-5.781, 5.781, 2.044], [-5.781, 9.634, 2.044], [-1.927, 7.708, 3.406], [1.927, 3.854, 3.406], [-1.927, 3.854, 3.406], [-5.781, 7.708, 3.406], [-9.634, 7.708, 3.406], [0.0, 3.854, 4.769], [-7.708, 7.708, 4.769], [3.854, 3.854, 4.769], [-3.854, 3.854, 4.769], [-3.854, 7.708, 4.769], [-0.062, 5.796, 6.123], [-7.681, 9.63, 6.135], [-0.01, 1.933, 6.12], [-3.859, 5.78, 6.14], [-7.652, 5.769, 6.135], [-1.974, 2.019, 7.422], [-9.63, 9.629, 7.461], [-5.724, 9.575, 7.464], [-1.973, 5.833, 7.548], [-5.741, 5.715, 7.556], [1.83, 3.937, 8.711], [-9.549, 7.651, 8.794], [-2.066, 3.894, 8.877], [-5.628, 7.665, 8.887], [-1.916, 7.692, 9.033], [-0.046, 0.088, 9.909], [-0.102, 3.91, 10.106], [-7.555, 7.66, 10.151], [-3.852, 3.759, 10.498], [-3.827, 7.711, 10.484], [0.164, 1.962, 11.249], [-7.928, 9.682, 11.289], [-3.962, 5.699, 12.142], [-7.182, 6.42, 12.197], [-0.752, 4.959, 12.221], [-10.191, 7.142, 12.384], [2.101, 4.2, 12.421], [1.814, 1.828, 13.147], [-3.602, 7.991, 13.228], [-4.317, 3.371, 13.23], [-1.246, 2.588, 13.282], [-6.707, 8.707, 13.326], [-5.542, 6.047, 14.132], [-2.445, 5.28, 14.149], [-8.633, 6.78, 14.264], [0.611, 4.499, 14.318], [3.699, 3.736, 14.316], [-2.072, 7.505, 15.007], [-5.141, 8.241, 15.045], [-2.855, 2.896, 15.049], [-8.244, 9.028, 15.06], [0.244, 2.118, 15.06], [-3.749, 6.926, 15.413], [-0.687, 6.204, 15.433], [-9.917, 8.497, 15.456], [-6.824, 7.682, 15.475], [-1.451, 1.578, 15.479], [-4.15, 4.539, 16.322], [-7.223, 5.291, 16.332], [-1.072, 3.771, 16.359], [2.023, 2.988, 16.371], [-6.453, 9.902, 16.365], [0.827, 5.683, 17.268], [0.067, 1.046, 17.274], [-2.25, 6.437, 17.244], [-5.32, 7.191, 17.255], [-8.41, 7.968, 17.269], [0.443, 3.273, 18.167], [-8.026, 10.19, 18.172], [-2.644, 4.047, 18.161], [-5.713, 4.795, 18.159], [-4.938, 9.407, 18.164], [1.854, 1.908, 18.542], [-6.621, 8.832, 18.542], [-1.24, 2.696, 18.538], [-4.327, 3.467, 18.528], [-3.545, 8.075, 18.529], [-10.094, 7.218, 19.439], [-7.012, 6.443, 19.448], [2.23, 4.149, 19.438], [-0.861, 4.926, 19.443], [-3.937, 5.689, 19.45], [-2.814, 2.968, 20.34], [0.28, 2.192, 20.334], [-2.038, 7.578, 20.345], [-5.114, 8.344, 20.342], [-8.196, 9.114, 20.332], [0.654, 4.427, 21.237], [-7.814, 11.347, 21.236], [-2.428, 5.19, 21.26], [-5.504, 5.946, 21.263], [-8.588, 6.714, 21.252], [2.063, 3.068, 21.598], [-6.417, 9.996, 21.611], [-1.03, 3.852, 21.609], [-4.112, 4.61, 21.632], [-7.188, 5.365, 21.629], [-9.882, 8.372, 22.519], [-6.813, 7.581, 22.54], [-1.4, 1.44, 22.49], [-0.644, 6.063, 22.535], [-3.728, 6.821, 22.568]]}}, {"contact_face": "(110)", "contact_strains_percent": [4.4, -3.9], "area_angstrom2": 89.1, "formula": "B48Ga48Nb60P56", "electron_barrier_eV": 1.1, "hole_barrier_eV": 1.13, "interface_energy_J_per_m2": 1.53, "k_mesh": [6, 2, 1], "largest_force_eV_per_angstrom": 0.031, "relaxation_settled": true, "thickest_mixed_layer_angstrom": 0.0, "contact_atoms": 108, "contact_atoms_over_3.6_angstrom_from_the_semiconductors": 73, "structure_from_the_learned_potential": {"lattice_angstrom": [[3.854, 3.854, 0.0], [-11.561, 11.561, 0.0], [-3.304, 1.163, 38.075]], "species": ["Nb", "Nb", "Nb", "Nb", "Nb", "Nb", "B", "B", "B", "B", "B", "B", "B", "B", "B", "B", "B", "B", "Nb", "Nb", "Nb", "Nb", "Nb", "Nb", "Nb", "Nb", "Nb", "Nb", "Nb", "Nb", "P", "P", "P", "P", "P", "P", "P", "Ga", "Ga", "Ga", "Ga", "Ga", "Ga", "P", "P", "P", "P", "P", "P", "Ga", "Ga", "Ga", "Ga", "Ga", "Ga", "P", "P", "P", "P", "P", "P", "Ga", "Ga", "Ga", "Ga", "Ga", "Ga", "P", "P", "P", "P", "P", "P", "Ga", "Ga", "Ga", "Ga", "Ga", "Ga", "P", "P", "P", "P", "P", "P", "Ga", "Ga", "Ga", "Ga", "Ga", "Ga", "P", "P", "P", "P", "P", "P", "Ga", "Ga", "Ga", "Ga", "Ga", "Ga", "P", "P", "P", "P", "P", "P", "Ga", "Ga", "Ga", "Ga", "Ga", "Ga", "P", "P", "P", "P", "P", "P", "Ga", "Ga", "Ga", "Ga", "Ga", "Ga", "P", "P", "P", "P", "P", "P", "P", "Nb", "Nb", "Nb", "Nb", "Nb", "Nb", "Nb", "Nb", "Nb", "Nb", "Nb", "Nb", "B", "B", "B", "B", "B", "B", "B", "B", "B", "B", "B", "B", "Nb", "Nb", "Nb", "Nb", "Nb", "Nb", "Nb", "Nb", "Nb", "Nb", "Nb", "Nb", "B", "B", "B", "B", "B", "B", "B", "B", "B", "B", "B", "B", "Nb", "Nb", "Nb", "Nb", "Nb", "Nb", "Nb", "Nb", "Nb", "Nb", "Nb", "Nb", "B", "B", "B", "B", "B", "B", "B", "B", "B", "B", "B", "B", "Nb", "Nb", "Nb", "Nb", "Nb", "Nb"], "cartesian_positions_angstrom": [[1.949, 4.092, -14.771], [-10.248, 11.166, -14.754], [-7.011, 10.515, -14.725], [-1.251, 4.737, -14.76], [-3.804, 9.866, -14.7], [-4.45, 5.372, -14.71], [1.595, 1.825, -13.871], [-0.925, 6.928, -13.862], [-6.757, 12.727, -13.842], [-1.575, 2.431, -13.862], [-7.341, 8.18, -13.785], [-4.142, 7.54, -13.757], [-0.119, 1.148, -13.51], [0.548, 5.636, -13.5], [-8.432, 12.043, -13.478], [-5.172, 11.366, -13.402], [-2.673, 6.276, -13.434], [-5.826, 6.89, -13.365], [-2.954, 3.94, -12.67], [-8.78, 9.718, -12.621], [-8.178, 14.256, -12.615], [-2.321, 8.444, -12.584], [0.206, 3.322, -12.587], [-5.545, 9.087, -12.518], [-10.111, 12.351, -11.787], [2.115, 5.229, -11.767], [-6.874, 11.616, -11.745], [-3.58, 10.984, -11.658], [-1.087, 5.869, -11.754], [-4.198, 6.454, -11.532], [-10.318, 10.178, -10.678], [-4.476, 4.152, -10.714], [-7.346, 9.395, -10.467], [-3.938, 8.762, -10.511], [-8.289, 12.958, -10.228], [0.222, 4.516, -10.18], [0.048, 2.2, -10.115], [-2.251, 5.913, -9.225], [-1.856, 9.736, -9.167], [-5.579, 9.549, -8.862], [1.868, 5.719, -8.828], [-9.142, 9.628, -8.738], [1.849, 1.904, -8.5], [-2.065, 3.931, -7.656], [-5.7, 11.518, -7.542], [-5.773, 7.66, -7.499], [-1.982, 7.766, -7.648], [-9.599, 11.481, -7.345], [1.956, 3.894, -7.356], [-7.658, 7.699, -6.113], [-7.622, 11.569, -6.097], [-0.083, 7.714, -6.201], [-3.82, 7.711, -6.167], [0.017, -0.016, -6.031], [-0.129, 3.876, -6.167], [-7.708, 9.634, -4.769], [-7.708, 13.488, -4.769], [-3.854, 5.781, -4.769], [-3.854, 9.634, -4.769], [0.0, 1.927, -4.769], [0.0, 5.781, -4.769], [-5.781, 5.781, -3.406], [-5.781, 9.634, -3.406], [1.927, 5.781, -3.406], [-1.927, 5.781, -3.406], [-9.634, 9.634, -3.406], [1.927, 1.927, -3.406], [-5.781, 7.708, -2.044], [-5.781, 11.561, -2.044], [-1.927, 3.854, -2.044], [-1.927, 7.708, -2.044], [-9.634, 11.561, -2.044], [1.927, 3.854, -2.044], [0.0, 7.708, -0.681], [-3.854, 7.708, -0.681], [0.0, 0.0, -0.681], [0.0, 3.854, -0.681], [-3.854, 11.561, -0.681], [-7.708, 11.561, -0.681], [-3.854, 5.781, 0.681], [-3.854, 9.634, 0.681], [0.0, 1.927, 0.681], [0.0, 5.781, 0.681], [-7.708, 9.634, 0.681], [-7.708, 13.488, 0.681], [1.927, 5.781, 2.044], [-1.927, 5.781, 2.044], [-9.634, 9.634, 2.044], [1.927, 1.927, 2.044], [-5.781, 5.781, 2.044], [-5.781, 9.634, 2.044], [-1.927, 3.854, 3.406], [-1.927, 7.708, 3.406], [-9.634, 11.561, 3.406], [1.927, 3.854, 3.406], [-5.781, 7.708, 3.406], [-5.781, 11.561, 3.406], [0.0, 0.0, 4.769], [0.0, 3.854, 4.769], [-3.854, 11.561, 4.769], [-7.708, 11.561, 4.769], [0.0, 7.708, 4.769], [-3.854, 7.708, 4.769], [-0.013, 1.927, 6.177], [0.032, 5.776, 6.174], [-7.764, 9.65, 6.098], [-7.748, 13.508, 6.15], [-3.806, 5.759, 6.132], [-3.828, 9.62, 6.092], [-5.799, 9.654, 7.351], [-1.892, 9.561, 7.439], [-9.675, 9.709, 7.495], [-1.892, 5.743, 7.53], [1.903, 1.952, 7.562], [1.941, 5.77, 7.598], [-5.81, 7.705, 8.631], [-5.801, 11.562, 8.702], [-1.929, 7.67, 8.899], [-9.621, 11.598, 8.965], [-1.876, 3.866, 8.99], [1.908, 3.837, 9.009], [-7.708, 7.713, 9.965], [-3.996, 7.86, 10.07], [-7.586, 11.478, 10.208], [-3.846, 3.851, 10.299], [-7.69, 15.324, 10.35], [0.015, 3.844, 10.502], [-4.024, 9.788, 11.422], [-7.463, 9.458, 11.448], [-4.578, 5.92, 11.547], [-7.096, 13.288, 11.662], [-0.079, 1.566, 12.114], [0.356, 6.1, 12.116], [-2.639, 6.796, 12.216], [0.102, 3.83, 13.19], [-3.129, 4.488, 13.219], [-8.957, 10.228, 13.245], [-2.476, 9.034, 13.242], [-8.289, 14.745, 13.253], [-5.717, 9.649, 13.256], [-1.831, 1.904, 14.025], [-7.653, 7.711, 14.072], [-4.419, 7.053, 14.114], [-7.017, 12.171, 14.128], [-1.183, 6.369, 14.142], [-10.208, 12.812, 14.175], [-1.531, 4.081, 14.935], [1.651, 3.457, 14.959], [-0.879, 8.572, 14.972], [-7.366, 9.87, 14.982], [-4.119, 9.225, 14.976], [-6.717, 14.358, 14.99], [-5.848, 8.556, 15.339], [-9.06, 9.186, 15.349], [-0.042, 2.786, 15.342], [-3.236, 3.434, 15.344], [-8.396, 13.691, 15.358], [-2.619, 7.927, 15.363], [-5.525, 10.756, 16.249], [-6.172, 6.27, 16.243], [-0.385, 0.478, 16.255], [0.266, 4.975, 16.248], [-2.957, 5.622, 16.251], [-8.742, 11.388, 16.273], [-6.829, 13.283, 17.163], [-7.47, 8.794, 17.156], [1.526, 2.368, 17.155], [-1.035, 7.514, 17.147], [-1.674, 3.012, 17.133], [-4.257, 8.156, 17.151], [-7.155, 10.979, 18.085], [-3.947, 10.345, 18.07], [-10.368, 11.62, 18.083], [-1.371, 5.201, 18.056], [1.838, 4.56, 18.067], [-4.591, 5.852, 18.059], [-5.667, 9.691, 18.444], [-2.456, 9.053, 18.43], [-8.875, 10.324, 18.456], [0.121, 3.908, 18.429], [-8.228, 14.821, 18.446], [-3.09, 4.552, 18.427], [-5.999, 7.388, 19.354], [-2.786, 6.744, 19.338], [-5.353, 11.878, 19.37], [-0.21, 1.599, 19.353], [-8.56, 12.516, 19.371], [0.431, 6.098, 19.335], [-10.501, 10.549, 20.26], [-7.292, 9.911, 20.259], [1.703, 3.485, 20.238], [-4.727, 4.779, 20.222], [-1.512, 4.131, 20.221], [-4.086, 9.276, 20.239], [-6.974, 12.098, 21.18], [-3.773, 11.462, 21.168], [-10.189, 12.741, 21.165], [-1.208, 6.323, 21.126], [2.006, 5.679, 21.139], [-4.422, 6.973, 21.14], [-5.49, 10.81, 21.542], [-6.14, 6.319, 21.519], [-8.69, 11.44, 21.546], [0.289, 5.028, 21.5], [-0.346, 0.525, 21.527], [-2.927, 5.673, 21.496], [-5.829, 8.503, 22.454], [-2.614, 7.863, 22.414], [-9.024, 9.136, 22.487], [-0.044, 2.721, 22.428], [-8.383, 13.629, 22.466], [-3.263, 3.37, 22.406]]}, "structure_relaxed_in_r2scan": {"lattice_angstrom": [[3.854, 3.854, 0.0], [-11.561, 11.561, 0.0], [-3.292, 1.103, 38.084]], "species": ["Nb", "Nb", "Nb", "Nb", "Nb", "Nb", "B", "B", "B", "B", "B", "B", "B", "B", "B", "B", "B", "B", "Nb", "Nb", "Nb", "Nb", "Nb", "Nb", "Nb", "Nb", "Nb", "Nb", "Nb", "Nb", "P", "P", "P", "P", "P", "P", "P", "Ga", "Ga", "Ga", "Ga", "Ga", "Ga", "P", "P", "P", "P", "P", "P", "Ga", "Ga", "Ga", "Ga", "Ga", "Ga", "P", "P", "P", "P", "P", "P", "Ga", "Ga", "Ga", "Ga", "Ga", "Ga", "P", "P", "P", "P", "P", "P", "Ga", "Ga", "Ga", "Ga", "Ga", "Ga", "P", "P", "P", "P", "P", "P", "Ga", "Ga", "Ga", "Ga", "Ga", "Ga", "P", "P", "P", "P", "P", "P", "Ga", "Ga", "Ga", "Ga", "Ga", "Ga", "P", "P", "P", "P", "P", "P", "Ga", "Ga", "Ga", "Ga", "Ga", "Ga", "P", "P", "P", "P", "P", "P", "Ga", "Ga", "Ga", "Ga", "Ga", "Ga", "P", "P", "P", "P", "P", "P", "P", "Nb", "Nb", "Nb", "Nb", "Nb", "Nb", "Nb", "Nb", "Nb", "Nb", "Nb", "Nb", "B", "B", "B", "B", "B", "B", "B", "B", "B", "B", "B", "B", "Nb", "Nb", "Nb", "Nb", "Nb", "Nb", "Nb", "Nb", "Nb", "Nb", "Nb", "Nb", "B", "B", "B", "B", "B", "B", "B", "B", "B", "B", "B", "B", "Nb", "Nb", "Nb", "Nb", "Nb", "Nb", "Nb", "Nb", "Nb", "Nb", "Nb", "Nb", "B", "B", "B", "B", "B", "B", "B", "B", "B", "B", "B", "B", "Nb", "Nb", "Nb", "Nb", "Nb", "Nb"], "cartesian_positions_angstrom": [[1.937, 4.106, -14.796], [-10.252, 11.188, -14.782], [-7.006, 10.529, -14.753], [-1.259, 4.759, -14.779], [-3.793, 9.879, -14.715], [-4.452, 5.392, -14.719], [1.562, 1.848, -13.89], [-0.934, 6.939, -13.875], [-6.787, 12.749, -13.854], [-1.583, 2.43, -13.878], [-7.371, 8.206, -13.815], [-4.152, 7.56, -13.772], [-0.123, 1.168, -13.544], [0.551, 5.646, -13.514], [-8.42, 12.03, -13.509], [-5.157, 11.364, -13.423], [-2.668, 6.293, -13.431], [-5.811, 6.898, -13.373], [-2.955, 3.961, -12.687], [-8.795, 9.726, -12.621], [-8.195, 14.261, -12.628], [-2.336, 8.463, -12.575], [0.191, 3.357, -12.585], [-5.565, 9.102, -12.54], [-10.122, 12.339, -11.825], [2.121, 5.222, -11.784], [-6.893, 11.61, -11.771], [-3.566, 11.009, -11.668], [-1.093, 5.882, -11.75], [-4.211, 6.487, -11.52], [-10.338, 10.185, -10.665], [-4.442, 4.163, -10.74], [-7.362, 9.382, -10.451], [-3.951, 8.782, -10.532], [-8.3, 12.934, -10.238], [0.252, 4.511, -10.18], [0.032, 2.199, -10.16], [-2.194, 5.889, -9.207], [-1.803, 9.756, -9.152], [-5.585, 9.547, -8.872], [1.898, 5.694, -8.831], [-9.164, 9.658, -8.731], [1.8, 1.889, -8.545], [-2.044, 3.911, -7.645], [-5.71, 11.521, -7.553], [-5.763, 7.668, -7.483], [-1.969, 7.772, -7.646], [-9.621, 11.498, -7.328], [1.955, 3.87, -7.363], [-7.673, 7.697, -6.124], [-7.632, 11.568, -6.107], [-0.066, 7.714, -6.203], [-3.807, 7.713, -6.165], [0.004, -0.019, -6.032], [-0.118, 3.869, -6.171], [-7.708, 9.634, -4.769], [-7.708, 13.488, -4.769], [-3.854, 5.781, -4.769], [-3.854, 9.634, -4.769], [0.0, 1.927, -4.769], [0.0, 5.781, -4.769], [-5.781, 5.781, -3.406], [-5.781, 9.634, -3.406], [1.927, 5.781, -3.406], [-1.927, 5.781, -3.406], [-9.634, 9.634, -3.406], [1.927, 1.927, -3.406], [-5.781, 7.708, -2.044], [-5.781, 11.561, -2.044], [-1.927, 3.854, -2.044], [-1.927, 7.708, -2.044], [-9.634, 11.561, -2.044], [1.927, 3.854, -2.044], [0.0, 7.708, -0.681], [-3.854, 7.708, -0.681], [0.0, 0.0, -0.681], [0.0, 3.854, -0.681], [-3.854, 11.561, -0.681], [-7.708, 11.561, -0.681], [-3.854, 5.781, 0.681], [-3.854, 9.634, 0.681], [0.0, 1.927, 0.681], [0.0, 5.781, 0.681], [-7.708, 9.634, 0.681], [-7.708, 13.488, 0.681], [1.927, 5.781, 2.044], [-1.927, 5.781, 2.044], [-9.634, 9.634, 2.044], [1.927, 1.927, 2.044], [-5.781, 5.781, 2.044], [-5.781, 9.634, 2.044], [-1.927, 3.854, 3.406], [-1.927, 7.708, 3.406], [-9.634, 11.561, 3.406], [1.927, 3.854, 3.406], [-5.781, 7.708, 3.406], [-5.781, 11.561, 3.406], [0.0, 0.0, 4.769], [0.0, 3.854, 4.769], [-3.854, 11.561, 4.769], [-7.708, 11.561, 4.769], [0.0, 7.708, 4.769], [-3.854, 7.708, 4.769], [-0.011, 1.933, 6.17], [0.033, 5.777, 6.171], [-7.75, 9.656, 6.091], [-7.742, 13.51, 6.147], [-3.816, 5.766, 6.126], [-3.834, 9.621, 6.088], [-5.796, 9.666, 7.362], [-1.903, 9.569, 7.438], [-9.659, 9.724, 7.483], [-1.901, 5.752, 7.518], [1.903, 1.968, 7.553], [1.944, 5.782, 7.598], [-5.847, 7.711, 8.63], [-5.775, 11.591, 8.692], [-1.932, 7.674, 8.884], [-9.623, 11.619, 8.946], [-1.889, 3.885, 8.987], [1.919, 3.851, 9.014], [-7.719, 7.743, 10.025], [-4.012, 7.853, 10.021], [-7.579, 11.545, 10.164], [-3.855, 3.854, 10.303], [-7.671, 15.333, 10.362], [0.008, 3.885, 10.471], [-4.04, 9.74, 11.39], [-7.453, 9.579, 11.409], [-4.59, 5.935, 11.529], [-7.054, 13.316, 11.67], [-0.062, 1.569, 12.147], [0.37, 6.102, 12.093], [-2.667, 6.833, 12.236], [0.068, 3.834, 13.196], [-3.171, 4.506, 13.255], [-8.964, 10.218, 13.268], [-2.486, 9.074, 13.26], [-8.278, 14.744, 13.28], [-5.724, 9.646, 13.247], [-1.85, 1.911, 14.042], [-7.66, 7.692, 14.145], [-4.425, 7.046, 14.13], [-7.002, 12.16, 14.154], [-1.197, 6.374, 14.144], [-10.195, 12.788, 14.185], [-1.562, 4.088, 14.954], [1.617, 3.462, 14.968], [-0.905, 8.575, 15.004], [-7.364, 9.87, 15.017], [-4.126, 9.223, 15.008], [-6.73, 14.369, 15.021], [-5.844, 8.562, 15.365], [-9.041, 9.174, 15.378], [-0.029, 2.759, 15.357], [-3.244, 3.432, 15.368], [-8.375, 13.672, 15.375], [-2.625, 7.936, 15.385], [-5.524, 10.747, 16.286], [-6.176, 6.268, 16.284], [-0.405, 0.462, 16.284], [0.243, 4.968, 16.269], [-2.965, 5.616, 16.274], [-8.746, 11.375, 16.304], [-6.817, 13.273, 17.176], [-7.463, 8.778, 17.178], [1.534, 2.357, 17.168], [-1.04, 7.496, 17.16], [-1.677, 2.992, 17.136], [-4.255, 8.141, 17.166], [-7.165, 10.967, 18.103], [-3.96, 10.331, 18.092], [-10.388, 11.616, 18.094], [-1.395, 5.188, 18.064], [1.815, 4.552, 18.076], [-4.605, 5.838, 18.077], [-5.651, 9.665, 18.46], [-2.442, 9.026, 18.444], [-8.851, 10.292, 18.47], [0.131, 3.874, 18.438], [-8.213, 14.79, 18.461], [-3.082, 4.522, 18.438], [-6.003, 7.364, 19.364], [-2.794, 6.721, 19.346], [-5.352, 11.858, 19.382], [-0.22, 1.58, 19.363], [-8.566, 12.491, 19.384], [0.416, 6.073, 19.346], [-10.488, 10.526, 20.259], [-7.282, 9.882, 20.264], [1.708, 3.459, 20.241], [-4.727, 4.751, 20.227], [-1.508, 4.1, 20.219], [-4.08, 9.248, 20.246], [-6.98, 12.078, 21.184], [-3.779, 11.437, 21.178], [-10.21, 12.727, 21.164], [-1.224, 6.298, 21.13], [1.983, 5.664, 21.137], [-4.433, 6.949, 21.148], [-5.464, 10.772, 21.549], [-6.125, 6.283, 21.521], [-8.657, 11.397, 21.549], [0.297, 4.991, 21.501], [-0.325, 0.484, 21.523], [-2.917, 5.633, 21.497], [-5.824, 8.466, 22.456], [-2.611, 7.823, 22.41], [-9.022, 9.103, 22.492], [-0.056, 2.683, 22.434], [-8.39, 13.593, 22.47], [-3.267, 3.333, 22.405]]}}, {"contact_face": "(110)", "contact_strains_percent": [3.2, -2.8], "area_angstrom2": 89.1, "formula": "B48Ga49Nb60P53", "electron_barrier_eV": 1.24, "hole_barrier_eV": 1.0, "interface_energy_J_per_m2": 1.78, "rough_electron_barriers_at_the_semiconductors_upper_and_lower_faces_from_the_field_in_its_middle_eV": [1.33, 1.15], "k_mesh": [4, 2, 1], "largest_force_eV_per_angstrom": 0.113, "relaxation_settled": true, "thickest_mixed_layer_angstrom": 0.0, "contact_atoms": 108, "contact_atoms_over_3.6_angstrom_from_the_semiconductors": 75, "structure_from_the_learned_potential": {"lattice_angstrom": [[7.707, 0.0, 0.0], [0.0, 11.561, 0.0], [-2.671, 0.816, 37.824]], "species": ["Nb", "Nb", "Nb", "Nb", "Nb", "Nb", "B", "B", "B", "B", "B", "B", "B", "B", "B", "B", "B", "B", "Nb", "Nb", "Nb", "Nb", "Nb", "Nb", "Nb", "Nb", "Nb", "Nb", "Nb", "Nb", "P", "P", "P", "P", "Ga", "P", "P", "Ga", "Ga", "Ga", "Ga", "Ga", "Ga", "P", "P", "P", "P", "P", "P", "Ga", "Ga", "Ga", "Ga", "Ga", "Ga", "P", "P", "P", "P", "P", "P", "Ga", "Ga", "Ga", "Ga", "Ga", "Ga", "P", "P", "P", "P", "P", "P", "Ga", "Ga", "Ga", "Ga", "Ga", "Ga", "P", "P", "P", "P", "P", "P", "Ga", "Ga", "Ga", "Ga", "Ga", "Ga", "P", "P", "P", "P", "P", "P", "Ga", "Ga", "Ga", "Ga", "Ga", "Ga", "P", "P", "P", "P", "P", "P", "Ga", "Ga", "Ga", "Ga", "Ga", "Ga", "P", "P", "P", "P", "P", "P", "Ga", "Ga", "Ga", "Ga", "Ga", "Ga", "P", "P", "P", "P", "P", "Nb", "Nb", "Nb", "Nb", "Nb", "Nb", "Nb", "Nb", "Nb", "Nb", "Nb", "Nb", "B", "B", "B", "B", "B", "B", "B", "B", "B", "B", "B", "B", "Nb", "Nb", "Nb", "Nb", "Nb", "Nb", "Nb", "Nb", "Nb", "Nb", "Nb", "Nb", "B", "B", "B", "B", "B", "B", "B", "B", "B", "B", "B", "B", "Nb", "Nb", "Nb", "Nb", "Nb", "Nb", "Nb", "Nb", "Nb", "Nb", "Nb", "Nb", "B", "B", "B", "B", "B", "B", "B", "B", "B", "B", "B", "B", "Nb", "Nb", "Nb", "Nb", "Nb", "Nb"], "cartesian_positions_angstrom": [[3.301, 10.704, -14.836], [5.876, 8.776, -14.828], [3.318, 4.921, -14.804], [0.736, 1.067, -14.802], [0.734, 6.849, -14.789], [5.892, 2.992, -14.787], [4.58, 1.007, -13.938], [4.559, 6.806, -13.91], [2.014, 2.921, -13.899], [7.138, 10.647, -13.906], [7.141, 4.859, -13.887], [1.984, 8.726, -13.882], [5.322, 10.795, -13.594], [2.749, 1.153, -13.578], [5.333, 5.002, -13.532], [2.743, 6.927, -13.539], [0.164, 8.879, -13.538], [0.196, 3.067, -13.502], [6.544, 6.875, -12.704], [3.982, 8.792, -12.682], [1.416, 10.722, -12.666], [6.548, 1.036, -12.663], [4.026, 2.969, -12.684], [1.448, 4.896, -12.637], [3.948, 11.637, -11.883], [6.461, 9.743, -11.828], [4.049, 5.93, -11.769], [1.459, 1.994, -11.769], [6.558, 3.989, -11.756], [1.344, 7.799, -11.77], [7.816, 5.9, -10.602], [3.418, 7.818, -10.404], [0.647, 9.729, -10.287], [7.192, 2.031, -10.287], [2.98, 4.052, -10.432], [3.68, 1.812, -10.148], [4.274, 9.84, -10.189], [5.542, 5.669, -9.332], [1.58, 1.95, -8.864], [1.894, 5.909, -8.967], [6.216, 9.599, -8.847], [2.216, 9.744, -8.623], [5.587, 1.908, -8.624], [1.767, 3.915, -7.542], [5.899, 7.574, -7.68], [5.653, 3.949, -7.524], [5.835, 11.483, -7.445], [1.95, 0.121, -7.405], [2.026, 7.715, -7.438], [3.898, 0.005, -6.084], [3.748, 3.866, -6.152], [4.006, 7.691, -6.165], [0.019, 0.003, -6.07], [-0.129, 3.868, -6.13], [0.019, 7.684, -6.151], [3.854, 1.927, -4.769], [3.854, 5.781, -4.769], [3.854, 9.634, -4.769], [0.0, 1.927, -4.769], [0.0, 5.781, -4.769], [0.0, 9.634, -4.769], [5.781, 9.634, -3.406], [5.781, 1.927, -3.406], [5.781, 5.781, -3.406], [1.927, 9.634, -3.406], [1.927, 1.927, -3.406], [1.927, 5.781, -3.406], [5.781, 0.0, -2.044], [5.781, 3.854, -2.044], [5.781, 7.708, -2.044], [1.927, 0.0, -2.044], [1.927, 3.854, -2.044], [1.927, 7.708, -2.044], [0.0, 7.708, -0.681], [0.0, 0.0, -0.681], [0.0, 3.854, -0.681], [3.854, 7.708, -0.681], [3.854, 0.0, -0.681], [3.854, 3.854, -0.681], [0.0, 9.634, 0.681], [0.0, 1.927, 0.681], [0.0, 5.781, 0.681], [3.854, 9.634, 0.681], [3.854, 1.927, 0.681], [3.854, 5.781, 0.681], [1.927, 5.781, 2.044], [1.927, 9.634, 2.044], [1.927, 1.927, 2.044], [5.781, 5.781, 2.044], [5.781, 9.634, 2.044], [5.781, 1.927, 2.044], [1.927, 7.708, 3.406], [1.927, 0.0, 3.406], [1.927, 3.854, 3.406], [5.781, 7.708, 3.406], [5.781, 0.0, 3.406], [5.781, 3.854, 3.406], [3.854, 3.854, 4.769], [3.854, 7.708, 4.769], [3.854, 0.0, 4.769], [7.708, 3.854, 4.769], [7.708, 7.708, 4.769], [7.708, 0.0, 4.769], [3.847, 5.761, 6.12], [3.856, 9.652, 6.12], [3.855, 1.925, 6.133], [7.688, 5.753, 6.142], [7.724, 9.66, 6.14], [7.707, 1.927, 6.141], [5.779, 9.684, 7.476], [1.927, 5.728, 7.48], [1.953, 9.733, 7.505], [5.749, 5.684, 7.506], [1.931, 1.919, 7.508], [5.778, 1.937, 7.512], [1.935, 7.731, 8.728], [5.771, 7.685, 8.728], [5.68, 0.029, 8.884], [2.037, 3.818, 8.887], [1.995, 0.057, 8.973], [5.702, 3.799, 8.978], [0.0, 7.702, 10.031], [3.853, 7.714, 10.06], [0.048, 3.831, 10.11], [7.659, 0.015, 10.133], [3.911, 0.343, 10.571], [3.794, 3.527, 10.606], [3.279, 9.61, 11.404], [0.596, 5.856, 11.407], [4.431, 5.826, 11.416], [7.093, 9.523, 11.434], [7.693, 1.93, 11.742], [6.435, 11.544, 12.869], [1.25, 3.858, 12.875], [3.838, 1.924, 12.9], [1.34, 9.622, 12.924], [6.387, 5.808, 12.93], [3.856, 7.716, 12.946], [3.803, 4.769, 13.705], [3.881, 10.646, 13.736], [6.369, 2.884, 13.764], [1.284, 0.956, 13.77], [6.39, 8.636, 13.789], [1.289, 6.752, 13.796], [5.086, 0.901, 14.623], [2.494, 2.804, 14.627], [7.626, 4.713, 14.633], [7.648, 10.514, 14.633], [5.056, 6.644, 14.677], [2.501, 8.562, 14.68], [5.844, 10.647, 14.989], [0.676, 2.953, 14.995], [5.797, 4.862, 15.004], [0.687, 8.716, 15.008], [3.27, 1.022, 15.007], [3.253, 6.772, 15.022], [7.09, 0.96, 15.884], [1.937, 4.81, 15.903], [1.958, 10.589, 15.899], [7.079, 6.726, 15.907], [4.514, 8.671, 15.917], [4.504, 2.883, 15.917], [1.902, 7.67, 16.828], [1.903, 1.898, 16.812], [7.046, 9.602, 16.813], [4.467, 5.744, 16.832], [7.039, 3.821, 16.814], [4.483, 11.531, 16.811], [0.585, 5.677, 17.74], [0.589, 11.461, 17.729], [5.724, 7.604, 17.743], [3.152, 3.755, 17.738], [5.727, 1.829, 17.732], [3.157, 9.534, 17.74], [1.34, 3.908, 18.102], [1.346, 9.691, 18.097], [6.48, 5.833, 18.106], [3.912, 1.981, 18.1], [6.486, 0.058, 18.093], [3.914, 7.762, 18.106], [0.027, 1.916, 19.008], [0.025, 7.694, 19.018], [5.163, 3.841, 19.017], [2.598, 11.55, 19.005], [5.167, 9.622, 19.013], [2.594, 5.766, 19.02], [2.555, 8.63, 19.91], [2.557, 2.853, 19.91], [7.693, 10.558, 19.904], [5.126, 6.702, 19.919], [7.694, 4.778, 19.915], [5.126, 0.925, 19.903], [1.238, 6.638, 20.827], [1.239, 0.86, 20.808], [6.374, 8.564, 20.826], [3.812, 4.711, 20.828], [6.377, 2.786, 20.821], [3.809, 10.494, 20.811], [1.999, 4.864, 21.192], [1.995, 10.65, 21.169], [7.134, 6.79, 21.193], [4.567, 2.942, 21.189], [7.131, 1.015, 21.176], [4.567, 8.719, 21.185], [0.68, 2.872, 22.093], [0.668, 8.65, 22.105], [5.819, 4.795, 22.126], [3.252, 0.948, 22.089], [5.814, 10.578, 22.109], [3.249, 6.721, 22.112]]}, "structure_relaxed_in_r2scan": {"lattice_angstrom": [[7.707, 0.0, 0.0], [0.0, 11.561, 0.0], [-2.656, 0.815, 37.813]], "species": ["Nb", "Nb", "Nb", "Nb", "Nb", "Nb", "B", "B", "B", "B", "B", "B", "B", "B", "B", "B", "B", "B", "Nb", "Nb", "Nb", "Nb", "Nb", "Nb", "Nb", "Nb", "Nb", "Nb", "Nb", "Nb", "P", "P", "P", "P", "Ga", "P", "P", "Ga", "Ga", "Ga", "Ga", "Ga", "Ga", "P", "P", "P", "P", "P", "P", "Ga", "Ga", "Ga", "Ga", "Ga", "Ga", "P", "P", "P", "P", "P", "P", "Ga", "Ga", "Ga", "Ga", "Ga", "Ga", "P", "P", "P", "P", "P", "P", "Ga", "Ga", "Ga", "Ga", "Ga", "Ga", "P", "P", "P", "P", "P", "P", "Ga", "Ga", "Ga", "Ga", "Ga", "Ga", "P", "P", "P", "P", "P", "P", "Ga", "Ga", "Ga", "Ga", "Ga", "Ga", "P", "P", "P", "P", "P", "P", "Ga", "Ga", "Ga", "Ga", "Ga", "Ga", "P", "P", "P", "P", "P", "P", "Ga", "Ga", "Ga", "Ga", "Ga", "Ga", "P", "P", "P", "P", "P", "Nb", "Nb", "Nb", "Nb", "Nb", "Nb", "Nb", "Nb", "Nb", "Nb", "Nb", "Nb", "B", "B", "B", "B", "B", "B", "B", "B", "B", "B", "B", "B", "Nb", "Nb", "Nb", "Nb", "Nb", "Nb", "Nb", "Nb", "Nb", "Nb", "Nb", "Nb", "B", "B", "B", "B", "B", "B", "B", "B", "B", "B", "B", "B", "Nb", "Nb", "Nb", "Nb", "Nb", "Nb", "Nb", "Nb", "Nb", "Nb", "Nb", "Nb", "B", "B", "B", "B", "B", "B", "B", "B", "B", "B", "B", "B", "Nb", "Nb", "Nb", "Nb", "Nb", "Nb"], "cartesian_positions_angstrom": [[3.296, 10.689, -14.849], [5.871, 8.762, -14.833], [3.316, 4.91, -14.812], [0.727, 1.058, -14.81], [0.737, 6.835, -14.797], [5.881, 2.988, -14.802], [4.557, 0.992, -13.952], [4.534, 6.795, -13.903], [2.004, 2.899, -13.903], [7.119, 10.63, -13.914], [7.117, 4.847, -13.893], [1.976, 8.709, -13.874], [5.316, 10.787, -13.601], [2.743, 1.147, -13.589], [5.319, 4.992, -13.518], [2.738, 6.909, -13.538], [0.159, 8.858, -13.547], [0.18, 3.061, -13.505], [6.55, 6.873, -12.712], [3.977, 8.804, -12.672], [1.402, 10.713, -12.676], [6.54, 1.066, -12.681], [4.017, 2.976, -12.696], [1.44, 4.896, -12.677], [3.945, 11.639, -11.891], [6.467, 9.748, -11.826], [4.019, 5.904, -11.748], [1.433, 1.984, -11.779], [6.563, 3.987, -11.74], [1.348, 7.782, -11.734], [7.802, 5.881, -10.68], [3.435, 7.816, -10.412], [0.645, 9.78, -10.273], [7.16, 1.945, -10.293], [2.903, 4.013, -10.475], [3.695, 1.835, -10.182], [4.286, 9.877, -10.204], [5.57, 5.659, -9.33], [1.576, 1.964, -8.871], [1.969, 5.953, -9.085], [6.231, 9.609, -8.857], [2.232, 9.735, -8.626], [5.568, 1.914, -8.628], [1.761, 3.941, -7.554], [5.925, 7.576, -7.68], [5.65, 3.948, -7.512], [5.825, 11.484, -7.445], [1.955, 0.128, -7.414], [2.056, 7.709, -7.449], [3.895, 0.004, -6.084], [3.734, 3.866, -6.163], [4.017, 7.692, -6.168], [0.021, 0.004, -6.08], [-0.118, 3.872, -6.143], [0.047, 7.679, -6.164], [3.854, 1.927, -4.769], [3.854, 5.781, -4.769], [3.854, 9.634, -4.769], [0.0, 1.927, -4.769], [0.0, 5.781, -4.769], [0.0, 9.634, -4.769], [5.781, 9.634, -3.406], [5.781, 1.927, -3.406], [5.781, 5.781, -3.406], [1.927, 9.634, -3.406], [1.927, 1.927, -3.406], [1.927, 5.781, -3.406], [5.781, 0.0, -2.044], [5.781, 3.854, -2.044], [5.781, 7.708, -2.044], [1.927, 0.0, -2.044], [1.927, 3.854, -2.044], [1.927, 7.708, -2.044], [0.0, 7.708, -0.681], [0.0, 0.0, -0.681], [0.0, 3.854, -0.681], [3.854, 7.708, -0.681], [3.854, 0.0, -0.681], [3.854, 3.854, -0.681], [0.0, 9.634, 0.681], [0.0, 1.927, 0.681], [0.0, 5.781, 0.681], [3.854, 9.634, 0.681], [3.854, 1.927, 0.681], [3.854, 5.781, 0.681], [1.927, 5.781, 2.044], [1.927, 9.634, 2.044], [1.927, 1.927, 2.044], [5.781, 5.781, 2.044], [5.781, 9.634, 2.044], [5.781, 1.927, 2.044], [1.927, 7.708, 3.406], [1.927, 0.0, 3.406], [1.927, 3.854, 3.406], [5.781, 7.708, 3.406], [5.781, 0.0, 3.406], [5.781, 3.854, 3.406], [3.854, 3.854, 4.769], [3.854, 7.708, 4.769], [3.854, 0.0, 4.769], [7.708, 3.854, 4.769], [7.708, 7.708, 4.769], [7.708, 0.0, 4.769], [3.85, 5.764, 6.122], [3.857, 9.652, 6.118], [3.854, 1.927, 6.135], [7.685, 5.757, 6.145], [7.728, 9.659, 6.139], [7.709, 1.93, 6.146], [5.783, 9.68, 7.471], [1.925, 5.735, 7.479], [1.957, 9.742, 7.508], [5.748, 5.679, 7.518], [1.931, 1.927, 7.518], [5.779, 1.938, 7.517], [1.942, 7.741, 8.726], [5.767, 7.687, 8.735], [5.686, 0.02, 8.873], [2.027, 3.835, 8.893], [1.985, 0.065, 8.992], [5.705, 3.796, 9.001], [0.004, 7.705, 10.028], [3.851, 7.718, 10.075], [0.05, 3.85, 10.151], [7.645, 0.022, 10.159], [3.921, 0.333, 10.556], [3.782, 3.54, 10.607], [3.315, 9.637, 11.405], [0.675, 5.906, 11.406], [4.406, 5.82, 11.427], [7.071, 9.5, 11.448], [7.673, 1.928, 11.782], [6.425, 11.528, 12.864], [1.242, 3.865, 12.88], [3.851, 1.922, 12.894], [1.346, 9.609, 12.902], [6.396, 5.814, 12.892], [3.834, 7.719, 12.935], [3.803, 4.741, 13.713], [3.851, 10.632, 13.771], [6.351, 2.879, 13.784], [1.288, 0.939, 13.781], [6.376, 8.635, 13.806], [1.274, 6.716, 13.827], [5.079, 0.894, 14.631], [2.5, 2.796, 14.633], [7.621, 4.715, 14.638], [7.647, 10.519, 14.64], [5.06, 6.649, 14.677], [2.495, 8.574, 14.697], [5.839, 10.64, 14.993], [0.68, 2.95, 14.994], [5.798, 4.887, 14.994], [0.69, 8.721, 15.009], [3.272, 1.03, 15.017], [3.257, 6.775, 15.023], [7.074, 0.955, 15.89], [1.934, 4.811, 15.902], [1.942, 10.598, 15.92], [7.076, 6.733, 15.92], [4.509, 8.665, 15.926], [4.507, 2.89, 15.926], [1.912, 7.677, 16.842], [1.904, 1.898, 16.811], [7.05, 9.605, 16.817], [4.472, 5.746, 16.829], [7.034, 3.827, 16.81], [4.486, 11.532, 16.804], [0.583, 5.675, 17.733], [0.582, 11.465, 17.726], [5.721, 7.604, 17.74], [3.148, 3.758, 17.732], [5.721, 1.831, 17.728], [3.152, 9.537, 17.739], [1.34, 3.9, 18.092], [1.347, 9.678, 18.102], [6.484, 5.822, 18.105], [3.913, 1.97, 18.097], [6.485, 0.048, 18.089], [3.917, 7.749, 18.107], [0.021, 1.91, 19.001], [0.02, 7.688, 19.01], [5.16, 3.835, 19.01], [2.592, 11.546, 18.999], [5.162, 9.614, 19.007], [2.588, 5.761, 19.009], [2.563, 8.63, 19.915], [2.563, 2.852, 19.9], [7.698, 10.558, 19.899], [5.136, 6.704, 19.916], [7.702, 4.777, 19.911], [5.13, 0.921, 19.898], [1.24, 6.641, 20.816], [1.239, 0.859, 20.802], [6.378, 8.568, 20.82], [3.812, 4.712, 20.818], [6.376, 2.782, 20.815], [3.81, 10.494, 20.806], [2.006, 4.853, 21.186], [2.002, 10.637, 21.171], [7.143, 6.781, 21.191], [4.571, 2.93, 21.182], [7.136, 1.007, 21.169], [4.573, 8.706, 21.185], [0.677, 2.864, 22.08], [0.67, 8.648, 22.1], [5.818, 4.785, 22.108], [3.248, 0.932, 22.069], [5.814, 10.564, 22.1], [3.243, 6.711, 22.092]]}}], "notes_on_the_results": {"notes": ["in cells 1, 2 and 3 the two interfaces together are rich in the semiconductor's anions, as the search could choose among a face's endings and add atoms; a real contact with fewer to draw on could have another barrier", "the search could add or remove atoms at the chemical potentials given, as if from a reservoir, and the interface energy includes what that gained; had the two crystals been their only source, with pure elements left over, the same cells would give 2.86 J/m², or less if those elements reacted in turn"]}, "run_times": ["structure search with the learned potential PET-MAD, 7 runs (177 to 249 atoms): 700 to 1,196 s each on 16 vCPUs (AMD EPYC, Intel Xeon).", "r²SCAN relaxation in our DFT code, 3 runs (177 to 212 atoms): 240 to 659 s each on 16 vCPUs (AMD EPYC).", "r²SCAN single point in our DFT code (177 atoms): 549 s on 16 vCPUs (AMD EPYC).", "r²SCAN single point in our DFT code (212 atoms): 156 s on 60 vCPUs (AMD EPYC).", "r²SCAN single point in our DFT code (210 atoms): 178 s on 16 vCPUs (AMD EPYC)."]}